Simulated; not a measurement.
{"subject": "Diffusion of one Cu adatom on two layers of pseudomorphic Cu on Co(0001)", "series": ["Adatoms on two layers of pseudomorphic Cu on Co(0001), in which the adatom changes", "Cu adatoms on Co(0001), with a pseudomorphic cap beneath them, in which the cap changes"], "substrate": "The cell has Co₄₈Cu₃₂ and one adatom, in 10.06 × 10.06 Å at 60°, and is 24.0 Å high. It was cut from the hcp crystal (a = 2.516 Å in RPBE, and r²SCAN+rVV10's c/a of 1.626), with close-packed rows along x, and its lowest 32 atoms are held. The added element's arrangement is a chosen model, begun on the sites that continue the metal's own stacking, and wasn't compared with others, such as mixed, clustered or misfitted ones. In RPBE the slab's moments of over 0.3 μB are all parallel. The clean slab was relaxed in each semilocal method, also from one random shake, which found nothing lower by over 0.02 eV. No other reconstruction was tried, whatever the real face does.", "method": {"RPBE": "Plane-wave PAW in the DFT code, with a cutoff of 420 eV (the middle of a smooth one), 3 × 3 k-points centred on Γ, Gaussian smearing of 0.15 eV extrapolated to zero, and a dipole correction. Spin is collinear, with a free moment. Each site and saddle is converged to 0.03 eV/Å on DFT's own forces, and each saddle's DFT curvature along its path is negative or nearly zero, unless a doubt says otherwise. Forces had an SCF tolerance of 1e-6 eV an atom, which is looser than the default. Each energy had the default, and the program's search for lower electronic states. In a magnetic slab that search keeps the order of the slab's moments.", "r²SCAN+rVV10": "Converged in the same way at its own lattice constant (-2.1%), with a cutoff of 510 eV. Its points began at RPBE's, and it had no search of its own for other sites or paths.", "search": "The learned potential PET-OMat-S v1.0.0, corrected to this case's 9 RPBE points, proposed the structures. From 6 unlike places it found 2 sites and traced 1 path between sites, and 4 exchanges with one surface atom, of which DFT followed the lowest if it came within about 0.6 eV of the hops. Every energy here is DFT's, but which sites a saddle joins, and the stability of each point in other directions, rest on that corrected potential. An exchange that DFT didn't follow can still end far below the adatom's lowest site.", "left_out": "The energies have no zero-point or thermal part, and no spin–orbit coupling. The cell is neutral, and the surface has no defects but those named."}, "known_errors": ["No measurement on a strained, capped, alloyed or partly covered metal was compared. Against 87 measured barriers on flat faces, mostly of metals, r²SCAN+rVV10's median error is 26% (0.08 eV), more often too high than too low, which misses our mark of 20%. Between cases that share an adatom or a substrate and differ by over 0.1 eV, it has the right order in 169 of 186 pairs, with a mean error of 47% of the mean difference. The measurements have errors too, and those of different laboratories sometimes differ severalfold. On the 67 that all three have, the median errors are 25% in r²SCAN+rVV10, 26% in PBEsol and 19% in RPBE.", "Against 26 measured adsorption energies of metal atoms, nearly all on metals, r²SCAN+rVV10's median error is 26% (0.53 eV; always guessing the measured median gives 15%), and it binds too strongly in 21. That misses our mark of 10%.", "A harder search from other starts, begun on another potential, was made for 24 random cases of this sort. It changed none of 31 barriers by over 0.03 eV, and 2 more had a value in only one of the searches. Rearranged structures are only met by chance, and it met one over 0.1 eV below the usual search's lowest in 1 of those cases. In one its lowest site was 1.6 eV (20%) higher.", "In 15 random cases on flat metals, two more layers with a finer k-mesh and more vacuum changed barriers by a mean of 0.01 eV (2% of their mean size) and at most 0.03 eV, and adsorption energies by a mean of 0.04 eV (1% or less of their mean size) and at most 0.14 eV. In 1 case the larger cell gave no barrier. In one more the two cells' lowest sites were unlike structures, 2.8 eV apart.", "In 11 random cases on flat metals, a wider cell changed barriers by a mean of 0.01 eV (3% of their mean size) and at most 0.07 eV, and adsorption energies by a mean of 0.04 eV (1% of their mean size) and at most 0.11 eV. In one more the two cells' lowest sites were unlike structures, 1.1 eV apart."], "meanings": "An adsorption energy is from the clean slab and the free atom, and is negative where the atom binds. A barrier for hopping is the highest saddle on the lowest route that was found from the adatom's lowest site to a copy of it, less that site's energy. A structure counts as rearranged, and not as a site, if an atom of the slab has left its place, or if the adatom lies over 2 Å below where it would touch the slab from above (by covalent radii).", "energies_eV": {"barrier for hopping, in the easiest direction": {"RPBE": 0.029, "r²SCAN+rVV10": 0.041}, "adsorption energy": {"RPBE": -2.286, "r²SCAN+rVV10": -3.131}}, "rates_per_second": {"about": "At 25, 100, 250 and 400 °C, for crossing one copy of that saddle from the site that its barrier counts from, by transition-state theory with no tunnelling or recrossing. Every method takes RPBE's prefactors, which treat the adatom alone, on a held slab, as a quantum harmonic oscillator. The prefactors haven't been checked against measurements, and an error of 0.1 eV in a barrier changes a rate 49-fold at 25 °C and 5.6-fold at 400 °C.", "hopping, in the easiest direction": {"prefactor": "1.7e12, 1.7e12, 1.7e12, 1.7e12 (from vibrations of 2.3, 2.3 and 5.2 THz at the site, and 3.0 and 5.2 THz across the saddle)", "RPBE": "5.5e11, 6.9e11, 9.0e11, 1.0e12", "r²SCAN+rVV10": "3.5e11, 4.8e11, 6.9e11, 8.4e11"}}, "routes_in_RPBE": {"barrier for hopping, in the easiest direction": "Routes of this height span the whole plane. On the corrected potential one of them has 2 moves, of 1.5 and 1.5 Å, and advances by (1.3, 2.2) Å."}, "sites_and_saddles_in_RPBE": {"lowest site": {"place": "an fcc hollow (above no atom of the second layer)", "nearest_neighbours_A": "3 Cu at 2.43", "height_over_the_clean_slab's_outermost_atom_A": 1.92, "most_displaced_atom_of_the_slab": "Cu, by 0.03 Å", "adatom's_Bader_charge_e": 0.05, "adatom's_Hirshfeld_moment_muB_along_the_top_layer's": 0.02, "change_in_the_work_function_eV": -0.42, "atoms_around_the_adatom_A": "Cu 0.00 0.00 0.00; Cu 0.00 1.47 -1.93; Cu -1.27 -0.74 -1.93; Cu 1.28 -0.74 -1.93; Cu -2.51 1.45 -1.89; Cu 0.00 -2.90 -1.89; Cu 2.51 1.45 -1.89"}, "saddle of the hop": {"energy_over_the_lowest_site_eV": 0.029, "place": "a bridge", "nearest_neighbours_A": "2 Cu at 2.37, 1 Cu at 2.76, 1 Cu at 2.79", "height_over_the_clean_slab's_outermost_atom_A": 1.9, "most_displaced_atom_of_the_slab": "Cu, by 0.14 Å", "adatom's_Bader_charge_e": 0.05, "adatom's_Hirshfeld_moment_muB_along_the_top_layer's": 0.03, "change_in_the_work_function_eV": -0.41, "adatom's_rough_share_of_the_motion_along_the_path": 0.99, "atoms_around_the_adatom_A": "Cu 0.00 0.00 0.00; Cu -1.30 0.02 -1.98; Cu 1.31 0.02 -1.98; Cu 0.00 -2.12 -1.77; Cu 0.00 2.15 -1.78; Cu -2.53 -2.17 -1.89; Cu 2.53 -2.17 -1.89; Cu -2.52 2.21 -1.90; Cu 2.53 2.21 -1.90; Cu 0.00 -0.70 -4.11"}, "other site 1": {"energy_over_the_lowest_site_eV": 0.004, "place": "an hcp hollow (above an atom of the second layer)", "nearest_neighbours_A": "3 Cu at 2.43", "height_over_the_clean_slab's_outermost_atom_A": 1.93, "most_displaced_atom_of_the_slab": "Cu, by 0.04 Å", "adatom's_Bader_charge_e": 0.05, "adatom's_Hirshfeld_moment_muB_along_the_top_layer's": 0.02, "change_in_the_work_function_eV": -0.42, "atoms_around_the_adatom_A": "Cu 0.00 0.00 0.00; Cu 1.27 0.72 -1.94; Cu -1.28 0.72 -1.94; Cu 0.00 -1.48 -1.93; Cu 0.00 2.89 -1.89; Cu 2.51 -1.46 -1.89; Cu -2.52 -1.47 -1.89; Cu 0.00 -0.01 -4.14"}}, "clean_surface": {"work_function_eV": {"RPBE": 4.67, "r²SCAN+rVV10": 4.9}, "top_layer's_d_band_centre_from_the_Fermi_level_eV": {"RPBE": {"Cu": -2.49}}, "largest_Hirshfeld_moment_of_an_atom_muB": {"RPBE": 1.75, "r²SCAN+rVV10": 1.82}}, "free_atom": {"moment_muB": {"RPBE": 1.0, "r²SCAN+rVV10": 1.0}}, "run_times": ["r²SCAN+rVV10 relaxation of a bulk metal in the DFT code (2 atoms): 14 s on 8 vCPUs (AMD EPYC).", "r²SCAN+rVV10 relaxation of a clean slab (80 atoms): 447 s on 16 vCPUs (AMD EPYC).", "RPBE relaxation of a bulk metal in the DFT code (2 atoms): 13 s on 8 vCPUs (AMD EPYC).", "RPBE relaxation of a clean slab, 2 runs (80 atoms): 36 to 217 s each on 16 vCPUs (AMD EPYC).", "search for sites and paths on the learned potential PET-OMat-S v1.0.0 (81 atoms): 88 s on 8 vCPUs (Intel Xeon).", "RPBE single points that steer the search in the DFT code, 3 runs (81 atoms): 65 to 200 s each on 16 vCPUs (AMD EPYC, Intel Xeon).", "search for sites and paths on the learned potential PET-OMat-S v1.0.0, corrected to the DFT points so far, 2 runs (81 atoms): 112 to 119 s each on 8 vCPUs (AMD EPYC).", "RPBE points that settle a minimum, and its search for lower states, in the DFT code, 2 runs (81 atoms): 192 to 227 s each on 16 vCPUs (AMD EPYC).", "RPBE points that settle a saddle, and its search for lower states, in the DFT code (81 atoms): 492 s on 16 vCPUs (Intel Xeon).", "RPBE single point of a clean slab, with the search for lower states, in the DFT code (80 atoms): 552 s on 16 vCPUs (Intel Xeon).", "RPBE states of a free atom in the DFT code (1 atoms): 11 s on 8 vCPUs (AMD EPYC).", "RPBE single points for the adatom's vibrations in the DFT code, 2 runs (81 atoms): 256 to 261 s each on 16 vCPUs (AMD EPYC).", "r²SCAN+rVV10 single point of a clean slab, with the search for lower states, in the DFT code (80 atoms): 523 s on 16 vCPUs (AMD EPYC).", "r²SCAN+rVV10 states of a free atom in the DFT code (1 atoms): 30 s on 8 vCPUs (AMD EPYC).", "r²SCAN+rVV10 points that settle a minimum, and its search for lower states, in the DFT code, 2 runs (81 atoms): 364 to 457 s each on 16 vCPUs (AMD EPYC).", "r²SCAN+rVV10 points that settle a saddle, and its search for lower states, in the DFT code (81 atoms): 429 s on 16 vCPUs (AMD EPYC)."]}